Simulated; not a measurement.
{"formula": "Sr2Mg2Ag15", "space_group": "R-3m", "property": "optical response and colour of a metal", "method": {"name": "r²SCAN", "program": "dft", "known_error": "In our tests on 21 metals, its reflectance near 633 nm missed the measured one by 4 percentage points in the median, but by 19 to 28 in copper, TiN and AuAl₂, and in an earlier test by 38 in VN."}, "notes": ["The spectrum is that of independent particles, without local fields or spin–orbit coupling. The free electrons' damping isn't calculated, but taken as 0.1 eV. The transitions between bands are smeared by 0.1 eV, and their lifetimes, which would smooth peaks and dips, are left out.", "A reflectance is a flat surface's at normal incidence, and the colour is that of its mirror reflection in daylight. They and ε are means over polarisations. The film is free-standing and has that mean ε, and the sunlight is AM1.5G. The sphere is far smaller than the wavelength, and a value for a range is a mean over photon energy.", "r²SCAN puts the filled d bands of Ag too high, so any transitions from them begin too low, in a true metal by some tenths of an eV.", "The lowest plasmon is taken as the first energy at which ε₁ rises through zero with an ε₂ under 2, or under 5 if that zero is sharp. The strongest peak of energy loss can lie far higher."], "values": {"unscreened_plasma_energy_of_free_electrons_eV": 5.84, "least_unscreened_plasma_energy_over_polarisations_eV": 5.64, "polarisation_of_plasmon_and_onset": "none, as they are those of the mean ε", "lowest_plasmon_eV": 7.41, "interband_onset_eV": null, "reflectance_percent": {"450 nm": 83, "550 nm": 87, "633 nm": 89, "650 nm": 89}, "permittivity_at_633_nm": {"ε1": -17, "ε2": 4.4}, "interband_ε2": {"0.5 eV": 96, "0.75 eV": 60, "1 eV": 26, "1.25 eV": 14, "1.5 eV": 8.1, "2 eV": 3.8, "3 eV": 1.4, "5 eV": 3.8}, "plasmonic_quality_−ε1/ε2_at_633_nm": 3.8, "colour_CIELAB": {"L*": 95, "a*": 0, "b*": 3, "C*": 3}, "sunlight_absorbed_by_an_opaque_piece_percent": 13, "daylight_through_a_10_nm_film_percent": 50, "width_of_hyperbolic_range_eV": 0.0, "absorption_of_a_small_sphere_in_water_um2_per_um3": {"400 to 700 nm": 44, "700 to 1350 nm": 1.5}, "mean_interband_ε2_from_800_to_2500_nm": 36}, "structure": {"cell": {"a": 9.651, "c": 14.337}, "sites": [["Sr", "6c", 0, 0, 0.3491], ["Mg", "6c", 0, 0, 0.1021], ["Ag", "9d", 0.5, 0, 0.5], ["Ag", "18f", 0.2966, 0, 0], ["Ag", "18h", 0.1663, 0.8337, 0.1808]], "relaxed_in": "r²SCAN", "starting_structure": "a calculated one from the Alexandria database"}, "ground_state": {"method": "r²SCAN", "program": "dft", "energy_above_hull_meV_per_atom": 35, "magnetic_order": "none"}, "notes_on_the_results": {"notes": ["The free electrons' plasma energy is 5.84 eV (5.6 across c and 6.2 along c). The mean ε₁ first rises through zero at 3.72 eV, but with an ε₂ of 3.0 that is too damped to count as a plasmon. With such a loss a zero counts only if its width is under a fifth of its energy, and this one's width is more than that energy. The lowest zero that is sharp, or has little loss, is the plasmon at 7.41 eV. By axis, the lowest plasmons are: 7.46 eV across c and 7.27 eV (a zero at 3.66 eV is too damped) along c.", "Up to 8 eV, the mean ε₂ of the transitions between bands has a local peak of 4.2 at 4.4 eV. It is already over 1 at 0.3 eV, the lowest energy that is looked at, so no onset is given. A clear window, in which it stays under 1 just above the plasmon, is looked for only where the plasmon lies under 5 eV.", "At 633 nm, depending on the polarisation, it reflects 88% across c and 92% along c, a contrast of 4 points.", "Between 0.5 and 5 eV, a small sphere of it in water absorbs with its most prominent peak at 3.12 eV, where its cross-section for each volume is 243 μm² per μm³ and ε is −3.5 + 1.1i. The sphere's plasmon needs ε₁ near −3.5 and a small ε₂.", "From 3.67 eV to 4.31 eV, ε₁ is negative for one polarisation and positive for another, and that is the widest of several such stretches. But to count as hyperbolic it has to be larger in size than ε₂ in both, and no such range is 0.05 eV wide. Within that stretch it comes nearest at 4.00 eV, where ε is −0.36 + 3.7i across c and 0.47 + 3.7i along c."]}, "run_times": {"this_property": ["r²SCAN single point with independent-particle optics (19 atoms, 175 k-points, 284 bands, k·p interpolation between the k-points): 5.9 min on 4 vCPUs (Intel Xeon)."]}}